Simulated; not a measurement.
{"formula": "K3NpZr2S6", "space_group": "C2/m", "property": "orbital make-up of the electronic states", "method": {"name": "r²SCAN, with Löwdin's projections of the states", "program": "our DFT code", "known_error": "In our tests on 61 crystals, our DFT code and VASP agreed within 0.05 eV on a centre and 1 point on a share nine times in ten, but another choice of orbitals often changes a share by 10 to 60% of itself, and typically moves a centre by 0.1 eV, or by 0.3 for an early metal's d and 0.7 for a metal's p."}, "notes": ["Our DFT code projects the states on free atoms' orbitals, made orthogonal by Löwdin's method, and our own script averages over energy, so counts and shares are approximate.", "A shell's centre is the mean energy of the middle 80% of its filled states, over all its element's atoms, and its marks are the means around their 10% and 90% points. Its count includes its share of the bonds, so a formally empty shell has one too.", "Energies are from the Fermi level, and states are counted down to −12 eV, or −17 for K 3p, Np 6d, Zr 4d and S 3p. A shell may have gaps between its marks, so its centre is a mean and needn't be a level. Weight in a distant band can pull a mark far out, and the centre too.", "In reality the 5f states of Np are much changed by spin–orbit coupling and by correlation, which are left out, so their figures are only a rough guide.", "Densities of states are of both spins, and are converged to about 5%, except beside narrow peaks and in dips. Those at the Fermi level are averaged over about 0.1 eV, so beside a steep edge they take in its tail.", "The empty d shell of K isn't projected on, though those of Ca, Sr and Ba are. So the other atoms' figures take in part of that weight, and can read up to about a fifth higher than they would beside one of those three.", "The rest of the states lies in shells that aren't named, such as most elements' outer s, or in no orbital, as between the atoms. Most metals' empty p shells aren't projected on, so their neighbours' counts and shares take in part of that weight.", "The d shell of Np is wide enough to take in part of the neighbours' states, so its weight in the filled states and at the Fermi level can be too high.", "The remaining notes are on the crystal's structure and ground state.", "A partly filled 5f shell has several states in r²SCAN, and a calculation can end in one that is up to 0.1 eV per atom above the lowest, with another gap and another ranking of the magnetic orders. In our tests, r²SCAN's volumes for metals with moments on uranium, plutonium or americium ran from 6% too small to 15% too large.", "The ground state's moments on neptunium are the spins alone, without the orbital moments that spin–orbit coupling brings. The real moments on neptunium, and their order, may be quite different, and in many such metals they vanish.", "DFT can miss strong correlation in the 5f bands of neptunium, so the real states at the Fermi level may be quite different.", "r²SCAN can give a metal moments that are too large, or that the real one lacks, and can choose the wrong order."], "structure": {"cell": {"a": 6.758, "b": 11.584, "c": 7.705, "beta": 106.64}, "sites": [["K", "2a", 0, 0, 0], ["K", "4g", 0, 0.3346, 0], ["Np", "2d", 0, 0.5, 0.5], ["Zr", "4h", 0, 0.1595, 0.5], ["S", "4i", 0.222, 0, 0.7067], ["S", "8j", 0.2431, 0.3251, 0.7001]], "relaxed_in": "r²SCAN", "starting_structure": "a calculated one from the Alexandria database"}, "values": {"filled_shells": {"K 3p": {"electrons_per_atom": 6.0, "centre_eV": -15.42, "lower_mark_eV": -15.7, "upper_mark_eV": -15.0}, "Np 6d": {"electrons_per_atom": 2.2, "centre_eV": null, "lower_mark_eV": null, "upper_mark_eV": -1.4}, "Np 5f": {"electrons_per_atom": 4.1, "centre_eV": -1.41, "lower_mark_eV": -3.2, "upper_mark_eV": -1.1}, "Zr 4d": {"electrons_per_atom": 2.7, "centre_eV": null, "lower_mark_eV": null, "upper_mark_eV": -0.2}, "S 3p": {"electrons_per_atom": 4.8, "centre_eV": -4.23, "lower_mark_eV": -5.4, "upper_mark_eV": -3.2}}, "states_at_the_fermi_level_per_eV_per_atom": 0.19, "mean_states_per_eV_per_atom_in_ranges_from_the_fermi_level": {"−1.5 to 0 eV": 0.33, "−0.3 to 0 eV": 0.35, "0 to 0.3 eV": 0.23, "0 to 1.5 eV": 0.73}, "shares_at_the_fermi_level_percent": {"Zr 4d": 59, "Np 6d": 15, "S 3p": 12, "Np 5f": 4, "the rest": 10}, "states_at_the_fermi_level_per_eV_per_atom_of_its_element": {"Np 6d": 0.36, "Np 5f": 0.099, "Zr 4d": 0.69, "S 3p": 0.046}}, "ground_state": {"method": "r²SCAN", "program": "our DFT code", "energy_above_hull_meV_per_atom": 26, "magnetic_order": "antiferromagnetic"}, "notes_on_the_results": {"notes": ["Part of Np 6d lies far down, among the s bands, which pull its lower mark down to −13.9 eV, and can pull its centre too, which comes out at −5.67 eV, so neither is given as a value.", "Part of Zr 4d lies far down, among the s bands, which pull its lower mark down to −9.6 eV, and can pull its centre too, which comes out at −3.74 eV, so neither is given as a value.", "Within 1.5 eV of the Fermi level the density of states, per eV and atom and averaged over about 0.1 eV, is highest (1.42) at the upper end of that range. Unaveraged, it is under 0.002, as in a gap or a very light band, from about −0.97 to −0.67 eV."]}, "run_times": {"this_property": ["Our DFT code, r²SCAN single point with density of states (24 atoms, 96 k-points, 640-point k-mesh for the density of states, spin-polarised): 6.3 min on 16 vCPUs (Intel Xeon)."]}}